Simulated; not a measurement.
{"formula": "C2H6O", "space_group": "Pc", "property": "Bader charges", "method": {"name": "r²SCAN+rVV10, with Bader's analysis of the density", "program": "our DFT code", "known_error": "In our tests on over 100 crystals, our DFT code's and VASP's mean charges of an element differed by 0.01 e in the median, and by about 0.3 e at most, in perchlorates, where our DFT code's match a calculation with all the electrons."}, "notes": ["Sites are numbered by element in the order of the structure's list, and are given only where an element's atoms differ by 0.05 e or more.", "A Bader charge is not an oxidation state: in a salt it's usually smaller, and in an alloy it also counts how the atoms share the space.", "Our own script averages the atoms' charges, and gives any maximum of the density on a bond between two like atoms of a non-metal or metalloid to those atoms.", "The remaining notes are on the crystal's structure and ground state.", "In a crystal of molecules, the gap in r²SCAN+rVV10 was typically 35 to 45% narrower than by G₀W₀ in our tests."], "structure": {"cell": {"a": 5.21, "b": 6.717, "c": 8.084, "beta": 104.67}, "sites": [["C", "2a", 0, 0.1932, 0], ["C", "2a", 0.2057, 0.2288, 0.9004], ["C", "2a", 0.5251, 0.2353, 0.5475], ["C", "2a", 0.5801, 0.2722, 0.3755], ["H", "2a", 0.0588, 0.0699, 0.0898], ["H", "2a", 0.1426, 0.3463, 0.8054], ["H", "2a", 0.2352, 0.0934, 0.8328], ["H", "2a", 0.3136, 0.211, 0.5329], ["H", "2a", 0.3959, 0.2716, 0.9859], ["H", "2a", 0.4596, 0.3962, 0.31], ["H", "2a", 0.585, 0.364, 0.6312], ["H", "2a", 0.5283, 0.1407, 0.2933], ["H", "2a", 0.6352, 0.1054, 0.6091], ["H", "2a", 0.8092, 0.1523, 0.913], ["H", "2a", 0.8933, 0.3342, 0.2876], ["H", "2a", 0.9301, 0.481, 0.0242], ["O", "2a", 0.8565, 0.3148, 0.4006], ["O", "2a", 0.9677, 0.3625, 0.0994]], "relaxed_in": "r²SCAN+rVV10", "starting_structure": "a measured one from the Crystallography Open Database"}, "values": {"mean_charges_e": {"C": 0.25, "H": 0.12, "O": -1.2}, "charges_of_unlike_sites_e": {"C1": 0.52, "C2": -0.02, "C3": -0.02, "C4": 0.5, "H1": 0.02, "H2": 0.03, "H3": 0.01, "H4": 0.05, "H5": 0.02, "H6": 0.02, "H7": 0.01, "H8": 0.0, "H9": 0.0, "H10": 0.01, "H11": 0.64, "H12": 0.63}, "mean_basin_volumes_Å3": {"C": 8.8, "H": 5.8, "O": 15.9}}, "ground_state": {"method": "r²SCAN+rVV10", "program": "our DFT code", "energy_above_hull_meV_per_atom": 95, "magnetic_order": "none"}, "notes_on_the_results": {"notes": ["The remaining notes are on the crystal's structure and ground state.", "Its volume ends 8% smaller than in the measured structure from which it began. The calculation leaves out thermal and zero-point expansion."]}, "run_times": {"this_property": ["Our DFT code, r²SCAN+rVV10 single point with Bader charges (36 atoms, 144 k-points): 18 s on 16 vCPUs (Intel Xeon)."]}}